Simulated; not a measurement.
{"formula": "Sr2As", "space_group": "I4/mmm", "property": "Bader charges", "method": {"name": "r²SCAN+rVV10, with Bader's analysis of the density", "program": "our DFT code", "known_error": "In our tests on over 100 crystals, our DFT code's and VASP's mean charges of an element differed by 0.01 e in the median, and by about 0.3 e at most, in perchlorates, where our DFT code's match a calculation with all the electrons."}, "notes": ["Sites are numbered by element in the order of the structure's list, and are given only where an element's atoms differ by 0.05 e or more.", "A Bader charge is not an oxidation state: in a salt it's usually smaller, and in an alloy it also counts how the atoms share the space.", "Our own script averages the atoms' charges, and gives any maximum of the density on a bond between two like atoms of a non-metal or metalloid to those atoms.", "Electrons between the atoms, as in an electride, count as an atom's unless the density has a maximum there."], "structure": {"cell": {"a": 4.8, "c": 16.827}, "sites": [["Sr", "4c", 0, 0.5, 0], ["Sr", "4e", 0, 0, 0.181], ["As", "4e", 0, 0, 0.3663]], "relaxed_in": "r²SCAN+rVV10", "starting_structure": "a calculated one from the Materials Project"}, "values": {"mean_charges_e": {"Sr": 1.19, "As": -2.11}, "charges_of_unlike_sites_e": {"Sr1": 1.04, "Sr2": 1.35}, "mean_basin_volumes_Å3": {"Sr": 22.8, "As": 47.8}, "electrons_outside_the_atoms_per_formula_unit": 0.28}, "ground_state": {"method": "r²SCAN+rVV10", "program": "our DFT code", "energy_above_hull_meV_per_atom": 87, "magnetic_order": "none"}, "notes_on_the_results": {"notes": ["The density has maxima away from the nuclei, whose 0.28 electrons per formula unit belong to no atom.", "The basins leave out 3% of the cell, where the density is under 0.001 electrons per bohr³ or belongs to no atom."]}, "run_times": {"this_property": ["Our DFT code, r²SCAN+rVV10 single point with Bader charges (6 atoms, 512 k-points): 18 s on 4 vCPUs (AMD EPYC)."]}}